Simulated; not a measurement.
{"formula": "BaZnZr2N4", "space_group": "Cmcm", "property": "Seebeck coefficient against doping and temperature", "of": {"carriers": "holes"}, "method": {"name": "Boltzmann equation at a constant relaxation time, on r²SCAN's bands with spin–orbit coupling", "program": "The DFT code and BoltzTraP2 26.3.1", "known_error": "In our tests on 18 doped crystals with gaps under 1 eV in r²SCAN, it missed 76 measured coefficients by 24 μV/K in the median, and nine in ten by under 100. Our checks add no k-points between the lines that a note describes, so a value can occasionally be off by several times what they show, above all where many bands cross near an edge, as in a supercell."}, "notes": ["Each mass is that of one parabolic band with as many holes and the same conductivity or Seebeck coefficient. Those are of the holes alone, and count the undoped crystal's own among them.", "The values without an axis are for grains of all orientations side by side.", "While one sign of carrier conducts, the coefficient depends on how the relaxation time changes with energy, and not on its length. The second set of values has scattering in proportion to the density of states, which in doped crystals missed measurements by more, nearly always falling short, and sometimes had the wrong sign.", "Doping only moves the Fermi level in the static crystal's bands, which is crude at 10²¹ per cm³. Phonon drag and polarons are left out, and whether the crystal can be so doped or so heated isn't calculated."], "caution": "Some of these results are doubtful; see the notes after them.", "values": {"net_doping_per_cm3": [1e+18, 1e+19, 1e+20, 1e+21], "seebeck_coefficient_microvolt_per_K": {"300 K": [616, 418, 227, 78], "600 K": [706, 510, 314, 135], "900 K": [28, 535, 363, 174]}, "seebeck_coefficient_with_scattering_by_density_of_states_microvolt_per_K": {"300 K": [555, 357, 168, 37], "600 K": [625, 450, 255, 90], "900 K": [-497, 304, 310, 135]}, "seebeck_coefficient_by_axis_microvolt_per_K": {"a": {"300 K": [635, 437, 246, 93], "600 K": [729, 534, 338, 156], "900 K": [-16, 554, 386, 195]}, "b": {"300 K": [622, 424, 231, 64], "600 K": [694, 499, 302, 116], "900 K": [-100, 507, 344, 154]}, "c": {"300 K": [596, 398, 207, 60], "600 K": [680, 482, 286, 106], "900 K": [242, 516, 331, 142]}}, "conductivity_over_relaxation_time_1e18_per_ohm_m_s": {"300 K": [0.019, 0.19, 1.8, 14], "600 K": [0.015, 0.15, 1.5, 12], "900 K": [0.034, 0.13, 1.2, 11]}, "conductivity_over_relaxation_time_by_axis_1e18_per_ohm_m_s": {"a": {"300 K": [0.023, 0.23, 2.3, 22], "600 K": [0.022, 0.22, 2.1, 20], "900 K": [0.059, 0.21, 2.0, 19]}, "b": {"300 K": [0.0096, 0.096, 0.95, 7.3], "600 K": [0.0075, 0.075, 0.73, 5.9], "900 K": [0.019, 0.06, 0.57, 4.8]}, "c": {"300 K": [0.024, 0.24, 2.3, 14], "600 K": [0.016, 0.16, 1.5, 11], "900 K": [0.024, 0.12, 1.1, 9.0]}}, "undoped_seebeck_coefficient_microvolt_per_K": {"600 K": -431, "900 K": -326}, "undoped_seebeck_coefficient_with_scattering_by_density_of_states_microvolt_per_K": {"600 K": -758, "900 K": -520}, "undoped_seebeck_coefficient_by_axis_microvolt_per_K": {"a": {"600 K": -503, "900 K": -359}, "b": {"600 K": -531, "900 K": -393}, "c": {"600 K": -116, "900 K": -146}}, "undoped_conductivity_over_relaxation_time_1e18_per_ohm_m_s": {"600 K": 0.0013, "900 K": 0.042}, "undoped_conductivity_over_relaxation_time_by_axis_1e18_per_ohm_m_s": {"a": {"600 K": 0.0022, "900 K": 0.076}, "b": {"600 K": 0.00085, "900 K": 0.027}, "c": {"600 K": 0.00079, "900 K": 0.024}}, "undoped_carriers_of_each_sign_per_cm3": {"600 K": 1.9e+16, "900 K": 6.8e+17}, "fermi_level_below_the_valence_band_top_eV": {"300 K": [-0.12, -0.06, 0.01, 0.11], "600 K": [-0.3, -0.18, -0.06, 0.09], "900 K": [-0.49, -0.33, -0.15, 0.06]}, "conductivity_mass_in_electron_masses": {"300 K": [1.5, 1.5, 1.5, 2.0], "600 K": [1.9, 1.9, 1.9, 2.3], "900 K": [2.2, 2.3, 2.3, 2.6]}, "seebeck_mass_in_electron_masses": {"300 K": [2.6, 2.6, 2.6, 2.7], "600 K": [2.6, 2.6, 2.6, 2.6], "900 K": [2.6, 2.6, 2.6, 2.6]}, "highest_power_factor_over_relaxation_time_1e10_W_per_m_K2_s": {"300 K": 11, "600 K": 24, "900 K": 34}, "doping_at_that_power_factor_per_cm3": {"300 K": 3e+20, "600 K": 7e+20, "900 K": 1e+21}, "seebeck_coefficient_at_that_power_factor_microvolt_per_K": {"300 K": 148, "600 K": 165, "900 K": 174}, "gap_of_these_bands_eV": 0.89}, "structure": {"cell": {"a": 3.38, "b": 11.412, "c": 11.536}, "sites": [["Ba", "4c", 0, 0.0986, 0.25], ["Zn", "4c", 0, 0.83, 0.25], ["Zr", "8f", 0, 0.3644, 0.0499], ["N", "4a", 0, 0, 0], ["N", "4c", 0, 0.4189, 0.25], ["N", "8f", 0, 0.2556, 0.5994]], "relaxed_in": "r²SCAN", "starting_structure": "a calculated one from the Alexandria database"}, "ground_state": {"method": "r²SCAN", "program": "dft", "energy_above_hull_meV_per_atom": 0, "magnetic_order": "none"}, "notes_on_the_results": {"notes": ["The undoped crystal's own electrons and holes change the coefficient by 10 μV/K or more up to 10¹⁹ per cm³ at 900 K, and the second set's often at heavier doping and lower temperature too. Those values hang on the gap, and on giving electrons and holes the same relaxation time. r²SCAN usually makes a gap too narrow. HSE06 gives these bands a gap of 1.49 eV.", "The bands have a gap of 0.89 eV, against a gap of 0.89 eV without spin–orbit coupling.", "Within 0.3 eV of their top, the valence bands have maxima at the zone-boundary point k = (0, 1, 0.5) (one valley, shared by 2 bands), at Γ (one valley, 0.04 eV lower), at a point near k = (0, 0.19, 0) (2 valleys, 0.12 eV lower) and at Γ (one valley, 0.24 eV lower). Here k is in the reciprocal axes of the conventional cell. Valleys with a barrier of under 15 meV between them count as one. Where two bands cross, the interpolation can make the crossing look like a valley.", "The sums count the calculated bands' states within 1.2 eV of the band edges, with BoltzTraP2's limit on the Fermi function's argument (fd._FD_XMAX) set to 60. For the second set, our script finds the mean squared velocity at each energy in bins of 0.005 meV, on up to eight randomly shifted k-meshes.", "BoltzTraP2 interpolated the bands from 633 k-points that symmetry leaves distinct, and misses further points near the edges by about 1 meV. The crystal's lattice planes lie up to 11.5 Å apart, so each k-point near a band edge was put on a line of 16 across the zone, at right angles to those planes. As a check, the sums were repeated with lines of half as many, and with a Fourier series that is smoother from one line to the next, each time with other random shifts. That changes the given tables of Seebeck coefficients and conductivities by 5% or less, with a coefficient's size taken as at least 86 μV/K and at most 500.", "The undoped values hang on the gap, and the coefficient above all on the assumption that electrons and holes have the same relaxation time. At 600 K they hold only for a perfect crystal, since a real one's defects can outnumber so few carriers. At 300 K so few carriers cross the gap that they aren't given.", "The highest power factor is sought among the dopings of 10¹⁷ to 10²¹ per cm³ that give the coefficient the carriers' own sign, and leave the Fermi level within 0.5 eV of the gap. At 900 K it is still rising at one of those limits.", "The remaining notes are on the crystal's structure and ground state.", "At its size, the gap in r²SCAN is typically 20 to 40% too narrow, by our tests, and can be under half the real one."]}, "run_times": {"this_property": ["r²SCAN+SOC single point with band energies, 3 runs (16 atoms, 80 k-points): from 13 s (bands at 59 k-points) to 34 s (bands at 50 k-points) on 16 vCPUs, summing to 62 s.", "r²SCAN+SOC single point with band energies, 2 runs (16 atoms, 80 k-points): 77 s (bands at 238 k-points) and 11 min (bands at 239 k-points) on 16 vCPUs (Intel Xeon).", "BoltzTraP2, band interpolation and Boltzmann transport, 3 runs (16 atoms, 10 bands): from 13 s (341 irreducible k-points) to 21 s (633 irreducible k-points) on 4 vCPUs (AMD EPYC), summing to 53 s.", "BoltzTraP2, band interpolation and search for valleys (16 atoms, 10 bands, 162 irreducible k-points): 2 s on 4 vCPUs (Intel Xeon).", "Together these used 3.7 vCPU-hours."]}}